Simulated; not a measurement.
{"formula": "La3Pt8Au", "space_group": "R3m", "property": "plasma frequency and Fermi velocity", "method": {"name": "r²SCAN", "program": "The DFT code and BoltzTraP2 26.3.1", "known_error": "In our tests on 28 metals, its plasma frequencies missed the measured ones by 13% in the median and were mostly too high, most of all in the magnets Fe and FeSn, at 1.7 and 2.6 times the measured."}, "notes": ["BoltzTraP2 interpolated the bands from 98 irreducible k-points. The sums over the Fermi surface are at 300 K, without spin–orbit coupling. The plasma frequency is Drude's, unscreened. All electrons are taken to have one mean free path λ, which isn't calculated. Correlations that make electrons heavier are left out."], "structure": {"cell": {"a": 5.468, "c": 26.918}, "sites": [["La", "3a", 0, 0, 0], ["La", "3a", 0, 0, 0.1302], ["La", "3a", 0, 0, 0.5191], ["Pt", "3a", 0, 0, 0.3197], ["Pt", "3a", 0, 0, 0.82], ["Pt", "9b", 0.1668, 0.8332, 0.4037], ["Pt", "9b", 0.1683, 0.8317, 0.9028], ["Au", "3a", 0, 0, 0.6387]], "relaxed_in": "r²SCAN", "starting_structure": "a calculated one from the Alexandria database"}, "values": {"plasma_frequency_eV": 3.45, "rms_fermi_velocity_1e5_m_per_s": 3.85, "resistivity_times_mean_free_path_1e-16_ohm_m2": 17.3, "lowest_plasma_frequency_eV": 3.37, "highest_plasma_frequency_eV": 3.49, "resistivity_times_mean_free_path_along_best_axis_1e-16_ohm_m2": 16.2, "resistivity_times_mean_free_path_along_worst_axis_1e-16_ohm_m2": 20.1}, "ground_state": {"method": "r²SCAN", "program": "dft", "energy_above_hull_meV_per_atom": 0, "magnetic_order": "none"}, "notes_on_the_results": {"notes": ["The plasma frequency is 3.49 eV in the ab plane and 3.37 along c, with a root mean square of 3.45. On their own k-mesh, these sums have 0.60 states per eV and atom at the Fermi level.", "The resistivity times λ is 16.2 × 10⁻¹⁶ Ω m² in the ab plane and 20.1 along c, with a harmonic mean of 17.3."]}, "run_times": {"this_property": ["r²SCAN single point with band energies (12 atoms, 196 k-points, bands at 48 k-points): 26 s on 4 vCPUs (AMD EPYC).", "r²SCAN single point with band energies, 2 runs (12 atoms, 196 k-points): 15 s (bands at 98 k-points) and 45 s (bands at 320 k-points) on 16 vCPUs (AMD EPYC).", "BoltzTraP2, band interpolation and Boltzmann transport, 2 runs (12 atoms, 8 bands): 3 s (48 irreducible k-points) and 3 s (98 irreducible k-points) on 4 vCPUs (AMD EPYC).", "Together these used 18 vCPU-minutes."]}}